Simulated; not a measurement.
{"formula": "BiSbTe3", "space_group": "P2/m", "property": "a dopant's or impurity's charge states, levels and formation energy", "of": {"defect": "interstitial Cl"}, "series": ["Guests between the atoms in BiSbTe3 (P2/m)", "Cl between the atoms in different crystals"], "results": {"r²SCAN+rVV10": {"method": {"name": "r²SCAN+rVV10 supercell at one k-point, searched from several starting structures in PBEsol, corrected for its size, and set against HSE06's band edges, with the energies of the states that are stable or nearly so from a larger supercell of 100 atoms at four k-points", "program": "VASP 6.6.1 for the supercells and the alignment of the band edges, and our DFT code for the host's permittivities, gap in HSE06 and competing phases, with our own scripts for the search, the relaxations and the size correction", "known_error": "As it's run here, against 10 measured levels of interstitials (all in Si or Ge), this method was 0.08 eV off on average, or 7% of the gap (18% at worst), where guessing mid-gap is 27% off. Any that it didn't find in the gap (2) count as at its edge. That passed our mark. For impurities of all sorts it missed our pass mark in Ge, since it lacked over a fifth of the levels and it often mistook the change from one guest to another: 29 levels were 24% of the gap off on average, and mostly too high. The tests of the method as it's run here weren't blind: the calculation, and our rules for which values count, were refined after results on those cases had been seen, though nothing was fitted to them. Formation energies were checked only for 8 interstitial 3d metals in Si, and were 0.43 eV (16%) from measured ones on average, and mostly too low.", "formation_energies": "They are VASP's, all lowered by 0.04 eV, which is our DFT code's difference from it on single points at a charge of −1, each with its own elements. That is because VASP's PAW files here are lighter."}, "values": {"host_band_gap_in_HSE06_eV": 0.6, "stable_charges": [1, -1], "transition_levels": [{"charges": "+1/-1", "above_valence_band_eV": 0.22, "below_conduction_band_eV": 0.39}], "formation_energy_with_fermi_level_at_valence_band_top_eV": {"+1": 1.5, "-1": 1.94}, "formation_energy_with_fermi_level_in_mid_gap_eV": 1.64, "growth_for_these_energies": {"favours_the_defect": "most", "chemical_potentials_from_elements_at_0_K_eV": {"Cl": -1.47}, "in_equilibrium_with": ["elemental Te", "solid Bi₂Te₃ from the Materials Project", "solid BiTeCl from the Materials Project"]}}, "bader_charges": {"method": "Bader's partition of r²SCAN+rVV10's density in our DFT code, on VASP's structures and spins, in units of e. They are usually much smaller than formal charges.", "by_the_cell's_charge": {"+1": {"guest": -0.61, "nearest_neighbours": [{"element": "Sb", "count": 1, "mean_charge": 0.75, "in_the_perfect_crystal": 0.6}, {"element": "Te", "count": 3, "mean_charge": -0.18, "in_the_perfect_crystal": -0.38}]}, "−1": {"guest": -0.71, "nearest_neighbours": [{"element": "Bi", "count": 2, "mean_charge": 0.86, "in_the_perfect_crystal": 0.77}, {"element": "Te", "count": 6, "mean_charge": -0.35, "in_the_perfect_crystal": -0.4}]}}}, "second_code": {"method": "Our DFT code repeated the stable states in r²SCAN+rVV10 as single points on VASP's structures and spins, with its own PAW files and its own energies of the elements. It then searched each for a lower electronic state, with the spin free and the atoms held. The structures, the band edges, any change in a larger supercell and any hydrogen-like estimate are taken from the first calculation, so those aren't checked.", "levels_above_valence_band": {"(+1/−1)": {"VASP_eV": 0.22, "dft_eV": 0.23, "difference_as_percent_of_the_gap": 1.7}}, "formation_energy_from_the_elements_in_mid_gap": {"VASP_eV": 0.2, "dft_eV": 0.17, "difference_as_percent": -17.9}, "search_by_charge": {"+1": "It found no state more than 0.05 eV lower.", "−1": "It found no state more than 0.05 eV lower."}}}, "HSE06": {"method": {"name": "HSE06 supercell at one k-point, with the atoms relaxed from where r²SCAN+rVV10 left them after a search in PBEsol, and corrected for its size, with r²SCAN+rVV10's changes of energy in a larger supercell of 100 atoms at four k-points", "program": "Our DFT code, after the semilocal runs in VASP 6.6.1, with our own scripts for the search, the relaxations and the size correction", "known_error": "As it's run here, against 9 measured levels of interstitials (all in Si or Ge), this method was 0.13 eV off on average, or 12% of the gap (28% at worst), where guessing mid-gap is 26% off. Any that it didn't find in the gap (2) count as at its edge. That missed our pass mark, since it lacked over a fifth of the levels. It gave no value for 1 more. For impurities of all sorts it missed our pass mark in Ge, since it lacked over a fifth of the levels and it often mistook the change from one guest to another: 30 levels were 24% of the gap off on average, and mostly too high. The tests of the method as it's run here weren't blind: the calculation, and our rules for which values count, were refined after results on those cases had been seen, though nothing was fitted to them."}, "values": {"host_band_gap_eV": 0.63, "stable_charges": [1, -1], "transition_levels": [{"charges": "+1/-1", "above_valence_band_eV": 0.27, "below_conduction_band_eV": 0.36}]}}, "DD-RSH-CAM": {"method": {"name": "DD-RSH-CAM supercell at one k-point, with the atoms relaxed from where r²SCAN+rVV10 left them after a search in PBEsol, and corrected for its size, with r²SCAN+rVV10's changes of energy in a larger supercell of 100 atoms at four k-points", "program": "Our DFT code, after the semilocal runs in VASP 6.6.1, with our own scripts for the search, the relaxations and the size correction", "known_error": "As it's run here, against 9 measured levels of interstitials (all in Si or Ge), this method was 0.23 eV off on average, or 20% of the gap (54% at worst), and mostly too high, where guessing mid-gap is 26% off. Any that it didn't find in the gap (2) count as at its edge. That missed our pass mark, since it lacked over a fifth of the levels. It gave no value for 1 more. For impurities of all sorts it missed our pass mark in Ge, since it lacked over a fifth of the levels and it often mistook the change from one guest to another: 30 levels were 23% of the gap off on average, and mostly too high. The tests of the method as it's run here weren't blind: the calculation, and our rules for which values count, were refined after results on those cases had been seen, though nothing was fitted to them."}, "values": {"host_band_gap_eV": 0.47, "stable_charges": [1, -1], "transition_levels": [{"charges": "+1/-1", "above_valence_band_eV": 0.16, "below_conduction_band_eV": 0.31}]}}}, "agreement": "The functionals r²SCAN+rVV10, HSE06 and DD-RSH-CAM agree that this defect can turn positive (a donor level) or negative (an acceptor level), and that it is stable at a charge of +1 and −1. A level counts here however deep it is, and needn't dope the crystal. The one level that can be compared is (+1/−1): r²SCAN+rVV10, HSE06 and DD-RSH-CAM put it 37%, 43% and 34% of the way up their gaps, and differ by 9% of the gap. These results aren't independent: the hybrids start from r²SCAN+rVV10's structures and spins, or from each other's, and try no other charge, and r²SCAN+rVV10 takes HSE06's band edges.", "formation_energy_from_the_elements_in_mid_gap": {"about": "The guest comes from its element at 0 K, and any atom that it replaces returns to its own, so no compound limits their chemical potentials. The Fermi level is in the middle of HSE06's gap, and each method has its own lowest charge there. The elements have r²SCAN's structures and magnetic orders in each method, but for weak moments and moves worth under 0.05 eV, and any change that r²SCAN found in a larger supercell is added in each. Unless it's noted otherwise, the r²SCAN and rev-vdW-DF2 values are VASP's, shifted by our DFT code's difference from it on single points in r²SCAN. The HSE06 value comes from the same code and supercells as its levels, with no dispersion forces. The rev-vdW-DF2 value comes from single points in VASP on r²SCAN's structures and spins, at each charge within 0.5 eV of the lowest in r²SCAN. HSE06's and rev-vdW-DF2's formation energies haven't been checked against measurements.", "r²SCAN+rVV10": {"program": "VASP, shifted towards our DFT code", "charge": -1, "energy_eV": 0.17}, "HSE06": {"program": "our DFT code", "charge": -1, "energy_eV": 0.47, "by_charge_with_fermi_level_at_valence_band_top_eV": {"+1": 0.25, "−1": 0.79}}, "rev-vdW-DF2": {"program": "VASP, shifted towards our DFT code", "charge": -1, "energy_eV": 0.18}, "agreement": {"on_the_sign": "they agree", "spread_eV": 0.3, "spread_as_percent_of_the_mean_size": 110}}, "explaining_quantities": {"about": "These are for the first supercell, and the charges that came out stable, except those whose energy is only an estimate. Each functional relaxes from the last one's structure, and stops once it's predicted to gain under 8 meV more (16 in r²SCAN, after its first step), so distances may be a few hundredths of an Å off its own minimum, or still the last one's. One k-point can split bonds that should be equal, by as much as 6% for a soft centre in a narrow gap, and so a splitting of that size doesn't show a real distortion. A guest's move off its site may be false too. Orbitals are Kohn–Sham ones at the supercell's one k-point, which misses the band edges, and count from that functional's own valence-band top with no correction for the cell's charge, so they aren't transition levels. The nearest atoms needn't all be bonded.", "host_band_edges_on_r²SCAN+rVV10's_structure_with_the_mean_potentials_aligned": {"r²SCAN+rVV10": {"valence_band_top_eV": 0.0, "conduction_band_bottom_eV": 0.44}, "HSE06": {"valence_band_top_eV": -0.16, "conduction_band_bottom_eV": 0.44}}, "host_static_permittivity_in_r²SCAN_principal_values": [27.1, 157.0, 159.9], "r²SCAN+rVV10": {"moments_and_shares": "within VASP's atomic spheres", "by_charge": {"+1": {"nearest_atoms_Å": {"Te": [2.68, 3.21, 3.24], "Sb": [2.69]}, "largest_move_of_a_host_atom_Å": 1.35, "the_cell's_moment_μB": 0, "highest_filled_orbital": {"eV": -0.27, "percent_on_the_guest": 0}, "lowest_empty_orbital": {"eV": 0.57, "percent_on_the_guest": 2}}, "-1": {"no_atom_moved_in_this_functional": true, "nearest_atoms_Å": {"Bi": [2.97, 3.01], "Te": [3.14, 3.15, 3.19, 3.2, 3.2, 3.21]}, "largest_move_of_a_host_atom_Å": 0.3, "the_cell's_moment_μB": 0, "highest_filled_orbital": {"eV": -0.23, "percent_on_the_guest": 0}, "lowest_empty_orbital": {"eV": 0.64, "percent_on_the_guest": 0}}}}, "HSE06": {"moments_and_shares": "Hirshfeld's and Voronoi's, in our DFT code", "by_charge": {"+1": {"nearest_atoms_Å": {"Te": [2.68, 3.23, 3.27], "Sb": [2.71]}, "largest_move_of_a_host_atom_Å": 1.39, "the_cell's_moment_μB": 0, "highest_filled_orbital": {"eV": -0.25, "percent_on_the_guest": 0}, "lowest_empty_orbital": {"eV": 0.86, "percent_on_the_guest": 1}}, "-1": {"nearest_atoms_Å": {"Bi": [2.97, 3.01], "Te": [3.17, 3.18, 3.22, 3.22, 3.22, 3.23]}, "largest_move_of_a_host_atom_Å": 0.29, "the_cell's_moment_μB": 0, "highest_filled_orbital": {"eV": -0.22, "percent_on_the_guest": 0}, "lowest_empty_orbital": {"eV": 0.91, "percent_on_the_guest": 1}}}}, "DD-RSH-CAM": {"moments_and_shares": "Hirshfeld's and Voronoi's, in our DFT code", "by_charge": {"+1": {"nearest_atoms_Å": {"Te": [2.68, 3.22, 3.26], "Sb": [2.7]}, "largest_move_of_a_host_atom_Å": 1.38, "the_cell's_moment_μB": 0, "highest_filled_orbital": {"eV": -0.28, "percent_on_the_guest": 0}, "lowest_empty_orbital": {"eV": 0.68, "percent_on_the_guest": 1}}, "-1": {"nearest_atoms_Å": {"Bi": [2.96, 3.01], "Te": [3.16, 3.17, 3.21, 3.21, 3.21, 3.23]}, "largest_move_of_a_host_atom_Å": 0.3, "the_cell's_moment_μB": 0, "highest_filled_orbital": {"eV": -0.24, "percent_on_the_guest": 0}, "lowest_empty_orbital": {"eV": 0.73, "percent_on_the_guest": 1}}}}}, "structure": {"host": {"relaxed_in": "r²SCAN+rVV10", "relaxed_by": "our DFT code", "cell": {"a": 7.526, "b": 4.339, "c": 10.692, "beta": 103.61}, "sites": [["Bi", "2m", 0.3967, 0, 0.1951], ["Sb", "2n", 0.1013, 0.5, 0.8084], ["Te", "1a", 0, 0, 0], ["Te", "1e", 0.5, 0.5, 0], ["Te", "2m", 0.2064, 0, 0.646], ["Te", "2n", 0.2771, 0.5, 0.3604]], "starting_structure": "an ordered model of a disordered alloy, made by putting other elements into a structure from the Materials Project or the Crystallography Open Database and relaxing it with the learned potential PET-OMat"}, "defect_in_r²SCAN+rVV10": {"supercell_vectors_Å": [[-7.526, 8.678, 0.004], [5.016, 4.339, 10.388], [2.51, 8.678, -10.393]], "the_16_nearest_atoms_from_the_guest_by_charge_Å": {"+1": [["Te", 0.21, 2.67, 0.03], ["Sb", -1.31, -1.16, 2.04], ["Te", -0.07, -3.19, 0.31], ["Te", 1.42, -0.86, -2.79], ["Bi", 2.62, 1.54, 1.8], ["Te", -3.67, -0.89, 0.19], ["Te", -2.31, 1.34, -2.69], ["Te", 3.89, -0.75, 0.2], ["Te", 1.34, -0.71, 3.85], ["Bi", 2.56, -2.94, 1.91], ["Sb", -1.31, 3.63, 2.27], ["Sb", -1.15, -0.78, -4.32], ["Te", -2.35, -2.96, -2.65], ["Te", -2.38, 1.32, 3.95], ["Te", 1.45, 3.55, -2.92], ["Te", -3.57, 3.56, 0.27]], "-1": [["Bi", -0.04, 0.03, -2.97], ["Bi", 0.01, -0.04, 3.01], ["Te", 1.4, 2.34, 1.56], ["Te", -1.44, -2.35, -1.54], ["Te", 2.77, 0.0, -1.58], ["Te", 1.35, -2.44, 1.57], ["Te", -1.4, 2.43, -1.55], ["Te", -2.79, -0.01, 1.59], ["Te", 4.87, 0.04, 1.55], ["Te", -4.9, -0.04, -1.53], ["Te", 2.52, -4.3, -1.52], ["Te", -2.55, 4.3, 1.54], ["Te", 2.57, 4.3, -1.54], ["Te", -2.6, -4.32, 1.55], ["Sb", 3.79, -2.16, -3.23], ["Sb", 3.75, -2.25, 3.23]]}}}, "notes": {"on all the methods": ["Charges from +1 to −1 were calculated, in a supercell of 50 atoms whose images lie 11.5 Å apart. There, at one mean-value k-point, away from Γ, VASP relaxed 76 defect structures with PBEsol, and then, with r²SCAN+rVV10, the best at each charge that the defect held. A relaxation stops, often at its first step in the second functional, once it is predicted to gain under 4 meV more in the first or 8 meV in the second (16 after its first step), and that gain is counted. One that runs out of steps may have up to 50 meV left. The size correction (after Kumagai and Oba) uses a static permittivity of 27 to 160 by axis. Across a direct gap of only 0.47 eV that permittivity may be too large, and so the correction too small. It may also be unconverged. Of the structures in PBEsol, 48 began from random places, at charges of +1 and −1, and five of these came to no usable end. An earlier best structure at each such charge was also relaxed further in PBEsol, towards a tolerance of 0.2 meV. Where PBEsol left other forms near the best there, the lowest few were relaxed in r²SCAN+rVV10 too. Last, two in PBEsol began from the best structure of a nearby charge. That stage, with its finds carried to nearby charges, lowered the first supercell's own state by 0.35 eV at +1. Since the first supercell's size can decide between close structures, four more of them, at charges of +1 and −1, were relaxed in r²SCAN+rVV10 in a larger one too. No clearly lower state came of that.", "Only its likeliest places and some random ones were calculated, so a lower one may have been missed.", "A guest that takes a host atom's site, and leaves that atom between the others, can count as this defect too, but the search often misses such forms. The values aren't compared with those of the two as separate defects, which may cost less.", "Only the nearest neighbours are listed, so longer bonds may be left out.", "Every value leaves out spin–orbit coupling, which in r²SCAN+rVV10 narrows the host's gap by 0.35 eV (78%).", "The host was relaxed with its symmetry kept. On a coarser k-mesh that both codes took, VASP's gap with the supercell's PAW files differs from our DFT code's in HSE06 by −0.069 eV (−11.4%), and in DD-RSH-CAM by −0.055 eV (−11.9%). The conduction-band bottom is set by our DFT code's gap, so depths below it from VASP's cells would change by as much against VASP's own.", "DD-RSH-CAM's share of exact exchange comes from the electronic permittivity in r²SCAN, and wasn't made self-consistent. Fitted to the screening in the random-phase approximation on r²SCAN's bands, its inverse range is 1.17 Å⁻¹.", "Spin–orbit coupling closes the host's gap in r²SCAN, or nearly does, and may invert its bands, so that gap's change may understate how far the edges move.", "The search can still miss a lower structure. In 91 settled defects of a random sample, twelve further random starting structures at each charge that they held lowered the least energy at some Fermi level by over 0.1 eV in 11, in r²SCAN's first supercell. The median of those falls was 0.4 eV (17% of the gap), and the largest 1.9 eV. Counting unstable charges too, 27 of 424 states fell by over 0.1 eV. This record's search had one more round than was tested there, and how often that still misses a structure wasn't measured.", "At a charge of +1, the search's last stage replaced its earlier state, for a gain of under 0.5 eV. That earlier state could still be the lower in a larger supercell or a hybrid.", "To scale any error here, 0.1 eV is 17% of this crystal's gap in HSE06. The tests and other runs of ours that the methods' notes cite mostly used earlier builds of the programs."], "on r²SCAN+rVV10": ["Aligned by the mean electrostatic potential, HSE06's valence-band top lies 0.16 eV below r²SCAN+rVV10's, and its conduction-band bottom 0.01 eV above r²SCAN+rVV10's, whose gap is 0.44 eV with the supercell's settings. Unless it is said below, a deep level stays put while those edges move, so its depth changes by that edge's shift.", "With r²SCAN+rVV10, VASP also relaxed the states that are stable or nearly so in a larger supercell, of 100 atoms whose images lie 15.1 Å apart, and corrected them likewise. That changed their energies by +0.18 eV at +1, −0.07 eV at 0 and +0.04 eV at −1. In that cell they and the perfect crystal were last relaxed with four k-points in place of one, which by itself changed their energies by up to 0.05 eV, except that a state with a trapped or a widely spread carrier kept one, and takes that change from a state without it. The results include those changes, while the structures are the first cell's. Any other charge takes the change of the nearest one that was repeated. Counting from the valence-band top, the first cell alone gave (+1/−1) at 0.29 eV.", "The level (+1/−1) takes more than one electron at once (negative U), and there the charge 0 lies 0.22 eV higher by a hydrogen-like estimate.", "At a charge of −1, it has 2 Bi at 2.97 to 3.01 Å and 6 Te at 3.14 to 3.21 Å. At a charge of +1, it has 3 Te at 2.68 to 3.24 Å and 1 Sb at 2.69 Å, and one Te atom has moved 1.3 Å away from it, and two Te have formed a bond of 2.90 Å.", "These energies put the crystal 2 meV per atom above its competing phases of other formulas, which is within the functional's error, so it is taken as level with them, which narrows the chemical potentials' range or fixes them. From its element at 0 K, whatever else that would form, it costs 1.47 eV less.", "Cl₂ is taken as no richer than at 1000 K and 1 bar, and all else is at 0 K.", "The supercell's shape and volume were held, and the strain around this Cl reaches its images, so the formation energies may be too high or too low.", "The chemical potentials rest on energies at 0 K in r²SCAN+rVV10, by our DFT code, of the elements, the host and any competing phases, each relaxed within its symmetry and searched for lower magnetic states in small cells. Those phases were picked from lists of known and predicted crystals by earlier calculations and learned potentials' estimates, so one may have been missed. Unmeasured cells that seem to be only the host with a little of the guest weren't counted."], "on HSE06": ["Our DFT code then relaxed the perfect cell and three of the defect's structures in HSE06, on the same lattice but without dispersion forces. The perfect cell's atoms moved by up to 0.05 Å, which gained 0.05 eV, and the defect's structures were given the same moves beforehand. The valence-band top and the gap of 0.63 eV are HSE06's by our DFT code for the crystal's own cell, whose atoms were relaxed likewise, but on a k-mesh and with its symmetry kept. That widened the gap by 0.03 eV.", "At each structure's end our DFT code searched for a lower electronic state, with the net spin free. The atoms were held in that search, so it can miss a state that is lower only once they have moved. For the states that count it found none more than 0.03 eV lower.", "With r²SCAN+rVV10, VASP also relaxed the states that are stable or nearly so in a larger supercell, of 100 atoms whose images lie 15.1 Å apart, and corrected them likewise. That changed their energies by +0.18 eV at +1, −0.07 eV at 0 and +0.04 eV at −1. In that cell they and the perfect crystal were last relaxed with four k-points in place of one, which by itself changed their energies by up to 0.05 eV, except that a state with a trapped or a widely spread carrier kept one, and takes that change from a state without it. HSE06 wasn't run in that cell, and its energies at those charges are given the same changes. Any other charge takes the change of the nearest one that was repeated.", "As the Fermi level rises through the gap, the defect's charge goes from +1 to −1. (+1/−1) lies 0.27 eV above the valence-band top and 0.36 eV below the conduction-band bottom. It takes more than one electron at once (negative U), and there the charge 0 lies 0.27 eV higher by a hydrogen-like estimate.", "Counting from the valence-band top, the study from r²SCAN+rVV10's energies, in HSE06's gap of 0.60 eV on r²SCAN's structure, has (+1/−1) at 0.22 eV.", "At a charge of −1, it has 2 Bi at 2.97 to 3.01 Å and 6 Te at 3.17 to 3.23 Å. At a charge of +1, it has 2 Te at 2.68 to 3.23 Å and 1 Sb at 2.71 Å, and one Te atom has moved 1.4 Å away from it, and two Te have formed a bond of 2.85 Å.", "The defect's own relaxation in HSE06 gained 0.04 eV at +1, 0.04 eV at 0 and 0.01 eV at −1."], "on DD-RSH-CAM": ["Our DFT code then relaxed the perfect cell and three of the defect's structures in DD-RSH-CAM, on the same lattice but without dispersion forces. The perfect cell's atoms moved by up to 0.02 Å, which gained 0.00 eV, and the defect's structures were given the same moves beforehand. The valence-band top and the gap of 0.47 eV are DD-RSH-CAM's by our DFT code for the crystal's own cell, whose atoms were relaxed likewise, but on a k-mesh and with its symmetry kept. That widened the gap by 0.01 eV. DD-RSH-CAM's share of exact exchange falls from 100% at short range to 3% at long range, which is the inverse of the crystal's electronic permittivity, and is half way between at 0.4 Å.", "At each structure's end our DFT code searched for a lower electronic state, with the net spin free. The atoms were held in that search, so it can miss a state that is lower only once they have moved. For the states that count it found none more than 0.03 eV lower.", "With r²SCAN+rVV10, VASP also relaxed the states that are stable or nearly so in a larger supercell, of 100 atoms whose images lie 15.1 Å apart, and corrected them likewise. That changed their energies by +0.18 eV at +1, −0.07 eV at 0 and +0.04 eV at −1. In that cell they and the perfect crystal were last relaxed with four k-points in place of one, which by itself changed their energies by up to 0.05 eV, except that a state with a trapped or a widely spread carrier kept one, and takes that change from a state without it. DD-RSH-CAM wasn't run in that cell, and its energies at those charges are given the same changes. Any other charge takes the change of the nearest one that was repeated.", "As the Fermi level rises through the gap, the defect's charge goes from +1 to −1. (+1/−1) lies 0.16 eV above the valence-band top and 0.31 eV below the conduction-band bottom. It takes more than one electron at once (negative U), and there the charge 0 lies 0.16 eV higher by a hydrogen-like estimate.", "Counting from the valence-band top, the study from r²SCAN+rVV10's energies, in HSE06's gap of 0.6 eV, has (+1/−1) at 0.22 eV. That puts (+1/−1) 0.39 eV below HSE06's conduction-band bottom.", "At a charge of −1, it has 2 Bi at 2.96 to 3.01 Å and 6 Te at 3.16 to 3.23 Å. At a charge of +1, it has 3 Te at 2.68 to 3.26 Å and 1 Sb at 2.70 Å, and one Te atom has moved 1.4 Å away from it, and two Te have formed a bond of 2.86 Å.", "The defect's own relaxation in DD-RSH-CAM gained 0.02 eV at +1, 0.02 eV at 0 and 0.00 eV at −1."]}, "run_times": ["HSE06 single point, with a search for lower states, in our DFT code (50 atoms): 965 s on 8 vCPUs (Intel Xeon).", "HSE06 relaxation, with a search for lower states, in our DFT code, 4 runs (50 to 51 atoms): 405 to 2,466 s each on 8 vCPUs (AMD EPYC, Intel Xeon).", "HSE06 band edges of the host in our DFT code, 2 runs (10 atoms): 20 to 28 s each on 16 vCPUs (AMD EPYC).", "HSE06 relaxation of the host's own cell in our DFT code (10 atoms): 47 s on 8 vCPUs (AMD EPYC).", "DD-RSH-CAM single point, with a search for lower states, in our DFT code (50 atoms): 1,613 s on 8 vCPUs (Intel Xeon).", "DD-RSH-CAM relaxation, with a search for lower states, in our DFT code, 4 runs (50 to 51 atoms): 673 to 1,419 s each on 8 vCPUs (AMD EPYC, Intel Xeon).", "DD-RSH-CAM band edges of the host in our DFT code, 2 runs (10 atoms): 23 to 28 s each on 16 vCPUs (AMD EPYC).", "DD-RSH-CAM relaxation of the host's own cell in our DFT code (10 atoms): 58 s on 8 vCPUs (AMD EPYC).", "HSE06 single point of a reference in our DFT code (2 atoms): 5 s on 8 vCPUs (AMD EPYC).", "r²SCAN+rVV10 single point, with a search for lower states, in our DFT code, 3 runs (50 to 51 atoms): 64 to 180 s each on 8 vCPUs (AMD EPYC, Intel Xeon).", "r²SCAN+rVV10 single point of a reference in our DFT code (2 atoms): 5 s on 8 vCPUs (Intel Xeon)."]}